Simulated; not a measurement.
{"formula": "Co3Ni7", "space_group": "C2/m", "property": "relaxed structure and formation energy", "method": {"name": "r²SCAN", "program": "dft", "known_error": "On magnetic metals in our tests, it missed measured formation enthalpies by 0.08 eV per atom and volumes by 2% on average. Its competing phases and elements may have used one too. Put on one zero, their energies agreed within 0.13 meV per atom in nine of ten, but about one magnetic run in fifty ended in another state."}, "notes": ["A learned potential took the relaxation's first steps, and DFT finished it. No distortion of lower symmetry was looked for, except any that an order of spins or orbitals brings, so the crystal may be unstable against one.", "The hull is built from a list of measured and predicted phases of these elements, in the same method. Most of those were relaxed by a learned potential and then loosely by DFT, which in a few left the potential's cell as it was.", "In our tests the cohesive energies of 22 transition metals missed by 0.4 eV per atom on average, and a compound carries its elements' errors in proportion.", "The states at the Fermi level are averaged over about 0.1 eV.", "A label such as Co1 counts that element's sites, in the structure's order.", "The formation energy is relative to ferromagnetic fcc Co (lower in r²SCAN than its usual form) and ferromagnetic fcc Ni.", "Our list of phases has no other structure of this formula, so none was compared.", "r²SCAN puts the magnetic metals Cr, Fe and Co too low in energy beside many of their compounds, so one that has been made can seem unstable, most of all where that element is among its competing phases. In our tests, the formation energies of CoSb, Co₂P, Zr₂Co, HfCo₂, FeGe, FeSi and Cr₃Si lay about 0.1 to 0.2 eV per atom above measured ones, but those of Pt's alloys with Cr or Fe (CrPt₃, FePt, FePt₃ and Fe₃Pt) lay about as far below.", "r²SCAN can give a metal moments that are too large, or that the real one lacks, and can choose the wrong order."], "structure": {"cell": {"a": 12.503, "b": 3.484, "c": 4.932, "beta": 99.43}, "sites": [["Co", "2a", 0, 0, 0], ["Co", "4i", 0.2034, 0, 0.5995], ["Ni", "2c", 0, 0, 0.5], ["Ni", "4i", 0.1989, 0, 0.0984], ["Ni", "4i", 0.4002, 0, 0.7001], ["Ni", "4i", 0.401, 0, 0.2025]], "relaxed_in": "r²SCAN", "before_relaxation": {"source": "a calculated one from the Alexandria database", "space_group": "C2/m", "cell": {"a": 12.696, "b": 3.509, "c": 4.977, "beta": 100.55}, "sites": [["Co", "2a", 0, 0, 0], ["Co", "4i", 0.203, 0, 0.5984], ["Ni", "2c", 0, 0, 0.5], ["Ni", "4i", 0.1997, 0, 0.0992], ["Ni", "4i", 0.4, 0, 0.7015], ["Ni", "4i", 0.401, 0, 0.2022]]}}, "values": {"formation_energy_eV_per_atom": 0.003, "energy_above_hull_meV_per_atom": 18, "cohesive_energy_eV_per_atom": 4.67, "band_gap_eV": 0.0, "states_at_fermi_level_per_eV_per_atom": 0.89, "unenhanced_sommerfeld_coefficient_mJ_per_K2_per_mol_of_atoms": 2.1, "density_g_per_cm3": 9.21, "volume_Å3_per_atom": 10.6, "magnetic_order": "ferromagnetic", "kind_of_order_is_decided_in_this_method": true, "net_moment_μB_per_formula_unit": 10.83, "dimensions_of_bonding": 3, "is_polar": false, "nearest_neighbours_Å": {"Co–Co": 2.39, "Co–Ni": 2.43, "Ni–Ni": 2.44}, "neighbours": {"Co1": "12 Ni at 2.44 to 2.48 Å [cuboctahedron]", "Co2": "2 Co at 2.39 Å and 10 Ni at 2.43 to 2.51 Å [cuboctahedron]", "Ni1": "8 Ni (4 at 2.44 and 4 at 2.47 Å) and 4 Co (2 at 2.47 and 2 at 2.51 Å) [cuboctahedron]", "Ni2": "7 Ni (2 at 2.44, 2 at 2.45 and 3 at 2.49 Å) and 5 Co at 2.45 to 2.48 Å [cuboctahedron]", "Ni3": "5 Co (1 at 2.43, 2 at 2.48 and 2 at 2.50 Å) and 7 Ni at 2.44 to 2.48 Å [cuboctahedron]", "Ni4": "4 Co (2 at 2.44 and 2 at 2.47 Å) and 8 Ni at 2.45 to 2.49 Å [cuboctahedron]"}, "lowest_mixture_of_other_formulas": [{"formula": "CoNi8", "space_group": "I4/mmm", "share_of_atoms": 0.514, "formation_energy_eV_per_atom": -0.007, "structure_is_from": "Alexandria"}, {"formula": "CoNi", "space_group": "Pmma", "share_of_atoms": 0.486, "formation_energy_eV_per_atom": -0.024, "structure_is_from": "our own calculations"}], "energy_above_that_mixture_meV_per_atom": 18}, "notes_on_the_results": {"notes": ["The relaxed crystal is itself among the listed phases, one from Alexandria."]}, "run_times": {"relaxation_and_ground_state": ["The learned potential PET-OMat, first guess at the structure, which DFT may not use (10 atoms): 10 s on 4 vCPUs (AMD EPYC).", "r²SCAN single point, 14 runs: from 26 s (10 atoms, 100 k-points, spin-polarised) to 3.7 min (20 atoms, 240 k-points, spin-polarised, light settings) on 4 vCPUs, summing to 19 min.", "r²SCAN single point (20 atoms, 240 k-points, spin-polarised, light settings): 44 s on 16 vCPUs (Intel Xeon).", "r²SCAN relaxation, 2 runs (10 atoms, spin-polarised): 81 s (405 k-points, 5 steps) and 96 s (360 k-points, 8 steps) on 4 vCPUs (Intel Xeon 6975P-C).", "r²SCAN relaxation, 3 runs (spin-polarised): from 23 s (10 atoms, 360 k-points, 8 steps) to 1.8 min (20 atoms, 225 k-points, 7 steps) on 16 vCPUs (AMD EPYC), summing to 3.0 min.", "r²SCAN relaxation (20 atoms, 180 k-points, spin-polarised, 9 steps): 9 s on one H100 GPU.", "r²SCAN single point, 25 runs (spin-polarised, light settings): from 1.9 min (10 atoms, 480 k-points) to 46 min (20 atoms, 240 k-points) on 4 vCPUs, summing to 4.4 h.", "r²SCAN single point, 9 runs (spin-polarised, light settings): from 79 s (20 atoms, 240 k-points) to 16 min (20 atoms, 288 k-points) on 16 vCPUs, summing to 37 min.", "r²SCAN single point, 8 runs (spin-polarised, light settings): from 17 s to 8.9 min (both of those: 20 atoms, 240 k-points) on one H100 GPU, summing to 24 min.", "r²SCAN single point (20 atoms, 240 k-points, spin-polarised, light settings): 4.7 min on 32 vCPUs (AMD EPYC).", "r²SCAN single point, with its SCF unconverged, 10 runs (spin-polarised, light settings): from 6.0 min (10 atoms, 480 k-points) to 66 min (20 atoms, 288 k-points) on 4 vCPUs, summing to 4.2 h.", "r²SCAN single point with band energies, 2 runs (10 atoms, 864 k-points, bands at 257 k-points, spin-polarised): 4 to 5 s each on one H100 GPU.", "Together these used 49 vCPU-hours and 24 min of an H100."]}}